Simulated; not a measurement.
{"formula": "BaLaAgS3", "space_group": "Pnma", "property": "Bader charges", "method": {"name": "r²SCAN+rVV10, with Bader's analysis of the density", "program": "our DFT code", "known_error": "In our tests on over 100 crystals, our DFT code's and VASP's mean charges of an element differed by 0.01 e in the median, and by about 0.3 e at most, in perchlorates, where our DFT code's match a calculation with all the electrons."}, "notes": ["Sites are numbered by element in the order of the structure's list, and are given only where an element's atoms differ by 0.05 e or more.", "A Bader charge is not an oxidation state: in a salt it's usually smaller, and in an alloy it also counts how the atoms share the space.", "Our own script averages the atoms' charges, and gives any maximum of the density on a bond between two like atoms of a non-metal or metalloid to those atoms.", "The remaining notes are on the crystal's structure and ground state.", "r²SCAN+rVV10 puts Cu's and Ag's filled d levels too high, so such a compound's gap is typically 0.6 to 1.1 eV too narrow, and can close."], "caution": "The crystal's structure or ground state is in some doubt; see the notes after the results.", "values": {"mean_charges_e": {"Ag": 0.25, "Ba": 1.46, "La": 1.93, "S": -1.21}, "charges_of_unlike_sites_e": {"S1": -1.24, "S2": -1.15, "S3": -1.26}, "mean_basin_volumes_Å3": {"Ag": 19.1, "Ba": 25.7, "La": 21.4, "S": 27.8}}, "structure": {"cell": {"a": 11.448, "b": 4.367, "c": 11.967}, "sites": [["Ag", "4c", 0.2522, 0.25, 0.2163], ["Ba", "4c", 0.1837, 0.25, 0.4993], ["La", "4c", 0.0095, 0.25, 0.8176], ["S", "4c", 0.1017, 0.25, 0.0586], ["S", "4c", 0.2766, 0.25, 0.8127], ["S", "4c", 0.4598, 0.25, 0.149]], "relaxed_in": "r²SCAN+rVV10", "starting_structure": "a calculated one from the Open Quantum Materials Database"}, "ground_state": {"method": "r²SCAN+rVV10", "program": "our DFT code", "energy_above_hull_meV_per_atom": 13, "magnetic_order": "none"}, "notes_on_the_results": {"notes": ["The remaining notes are on the crystal's structure and ground state.", "The crystal lies 13 meV per atom above another structure of this formula, one from OQMD in space group Pnma too but with its atoms arranged differently."]}, "run_times": {"this_property": ["Our DFT code, r²SCAN+rVV10 single point with Bader charges (24 atoms, 84 k-points): 18 s on 16 vCPUs (Intel Xeon)."]}}